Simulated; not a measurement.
{"formula": "AgGa(IO3)4", "space_group": "P-1", "property": "relaxed structure and formation energy", "method": {"name": "r²SCAN+rVV10", "program": "our DFT code", "known_error": "On layered crystals in our tests, it missed measured formation enthalpies by 0.08 eV per atom and volumes by 1.9% on average. Its competing phases and elements may have used any of our builds. Put on one zero, their energies agreed within 0.13 meV per atom in nine of ten, but about one magnetic run in fifty ended in another state."}, "notes": ["A learned potential took the relaxation's first steps, and DFT finished it. No distortion of lower symmetry was looked for, except any that an order of spins or orbitals brings, so the crystal may be unstable against one.", "The values with spin–orbit coupling rest on a further run, with no atom moved. All the others leave it out. In our tests on six compounds, our DFT code and VASP differed by 0.01 eV per atom on average in the coupling's effect on the formation energy.", "The hull is built from a list of measured and predicted phases of these elements, in the same method. Most of those were relaxed by a learned potential and then loosely by DFT, which in a few left the potential's cell as it was.", "In our tests the cohesive energies of 22 transition metals missed by 0.4 eV per atom on average, and a compound carries its elements' errors in proportion.", "A label such as I1 counts that element's sites, in the structure's order.", "The formation energy is relative to fcc Ag, α-Ga, solid I₂ and O₂ molecules.", "Our list of phases has no other structure of this formula, so none was compared.", "r²SCAN+rVV10 puts Cu's and Ag's filled d levels too high, so such a compound's gap is typically 0.8 to 1.5 eV too narrow, and can close.", "With spin–orbit coupling a gap in r²SCAN+rVV10 is usually too narrow, so it needn't be nearer the real one than the gap without."], "caution": "Some of these results are doubtful; see the notes after them.", "structure": {"cell": {"a": 7.045, "b": 7.531, "c": 9.973, "alpha": 87.41, "beta": 78.02, "gamma": 79.03}, "sites": [["Ag", "2i", 0.1013, 0.3585, 0.0753], ["Ga", "2i", 0.4218, 0.4919, 0.7771], ["I", "2i", 0.1595, 0.1854, 0.7433], ["I", "2i", 0.2391, 0.7269, 0.4888], ["I", "2i", 0.2916, 0.2241, 0.3527], ["I", "2i", 0.3478, 0.8376, 0.0115], ["O", "2i", 0.0643, 0.2109, 0.2986], ["O", "2i", 0.0954, 0.783, 0.2708], ["O", "2i", 0.1182, 0.1079, 0.9217], ["O", "2i", 0.1633, 0.4208, 0.79], ["O", "2i", 0.1859, 0.3466, 0.5123], ["O", "2i", 0.218, 0.966, 0.5121], ["O", "2i", 0.2651, 0.6843, 0.9069], ["O", "2i", 0.3304, 0.4252, 0.2417], ["O", "2i", 0.3831, 0.6631, 0.6238], ["O", "2i", 0.4559, 0.3306, 0.9345], ["O", "2i", 0.4588, 0.7121, 0.3485], ["O", "2i", 0.4796, 0.0708, 0.1249]], "relaxed_in": "r²SCAN+rVV10", "before_relaxation": {"source": "a measured one from the Crystallography Open Database", "space_group": "P-1", "cell": {"a": 7.137, "b": 7.605, "c": 10.036, "alpha": 87.76, "beta": 77.8, "gamma": 80.18}, "sites": [["Ag", "2i", 0.1031, 0.3513, 0.0752], ["Ga", "2i", 0.4208, 0.4905, 0.7765], ["I", "2i", 0.1517, 0.1877, 0.7448], ["I", "2i", 0.2455, 0.7258, 0.4915], ["I", "2i", 0.288, 0.2295, 0.3514], ["I", "2i", 0.3518, 0.8318, 0.0112], ["O", "2i", 0.0674, 0.2107, 0.2971], ["O", "2i", 0.0987, 0.7765, 0.2686], ["O", "2i", 0.1179, 0.101, 0.9169], ["O", "2i", 0.1663, 0.416, 0.794], ["O", "2i", 0.1848, 0.3503, 0.5082], ["O", "2i", 0.2233, 0.9604, 0.5111], ["O", "2i", 0.2673, 0.675, 0.9138], ["O", "2i", 0.3363, 0.4245, 0.2406], ["O", "2i", 0.3784, 0.6661, 0.6283], ["O", "2i", 0.46, 0.3259, 0.9287], ["O", "2i", 0.4625, 0.7054, 0.354], ["O", "2i", 0.4807, 0.0755, 0.1244]]}}, "values": {"formation_energy_eV_per_atom": -0.603, "energy_above_hull_meV_per_atom": 0, "cohesive_energy_eV_per_atom": 3.17, "band_gap_eV": 3.12, "gap_is_direct": true, "least_direct_gap_eV": 3.12, "density_g_per_cm3": 5.73, "volume_Å3_per_atom": 14.12, "magnetic_order": "none", "formation_energy_with_spin_orbit_eV_per_atom": -0.588, "band_gap_with_spin_orbit_eV": 3.01, "least_direct_gap_with_spin_orbit_eV": 3.01, "dimensions_of_bonding": 2, "is_polar": false, "nearest_neighbours_Å": {"I–O": 1.8, "Ga–O": 1.93, "Ag–O": 2.43}, "neighbours": {"Ag": "7 O at 2.43 to 2.82 Å and 1 Ag at 2.88 Å [2 more O at 3.17 to 3.21 Å]", "Ga": "6 O at 1.93 to 1.99 Å [GaO₆ octahedron, angles 83 to 96°]", "I1, I2, I3 and I4": "3 O at 1.80 to 1.86 Å [IO₃ trigonal pyramid]", "O1 and O3": "1 I at 1.81 to 1.83 Å and 1 Ag at 2.43 to 2.45 Å (I–O–Ag 103 to 110°)", "O2, O5, O6 and O12": "1 I at 1.80 to 1.83 Å", "O4": "1 I at 1.86 Å, 1 Ga at 1.97 Å (I–O–Ga 118°) and 2 Ag at 2.46 and 2.82 Å", "O7, O8 and O10": "1 I at 1.84 to 1.86 Å, 1 Ga at 1.93 to 1.99 Å (I–O–Ga 118 to 138°) and 1 Ag at 2.57 to 2.67 Å", "O9 and O11": "1 I at 1.84 to 1.85 Å and 1 Ga at 1.97 to 1.98 Å (I–O–Ga 127 to 144°)"}, "shortest_distances_of_other_pairs_Å": {"Ag–Ga": 3.57}, "lowest_mixture_of_other_formulas": [{"formula": "Ga(IO3)3", "space_group": "P6_3", "share_of_atoms": 0.722, "formation_energy_eV_per_atom": -0.688, "structure_is_from": "the Materials Project"}, {"formula": "AgIO3", "space_group": "Pbca", "share_of_atoms": 0.278, "formation_energy_eV_per_atom": -0.369, "structure_is_from": "the Materials Project"}], "energy_above_that_mixture_meV_per_atom": -4}, "measured": ["Measured at 298 K: a = 7.137 Å, b = 7.605 Å, c = 10.036 Å, α = 87.76°, β = 77.80° and γ = 80.18° (Park et al., Chemistry of Materials, 2020; COD 4003530). The relaxed volume is 3.1% smaller. In the measured cell, the relaxed fractional coordinates put every atom within 0.10 Å of its measured place. One Ag atom's nearest Ag in the measured crystal lies at 3.02 Å, and in the relaxed one those two lie 2.88 Å apart. Either the calculation or the measurement may be at fault, since published coordinates are often much less sure than the cell.", "Measured: volume 14.57 Å³/atom (298 K, diffraction)."], "notes_on_the_results": {"notes": ["Through its 7 O, Ag shares edges with 1 Ag, 2 Ga and 2 I, and corners with 1 Ga and 3 I. Through its 6 O, Ga shares edges with 2 Ag, and corners with 1 Ag and 6 I. Through its 3 O, each I shares an edge with 0 to 1 Ag, and corners with 0 to 2 Ag and 1 to 2 Ga.", "The strongest bonds, judged by their lengths, form layers, and the shortest contact between those is I–O at 2.52 Å.", "The relaxed crystal is itself among the listed phases, and the Materials Project or the COD lists a sample in its space group.", "No moments survive from a start with parallel spins.", "The band gap is direct, at a point near k = (0.45, 0.05, 0.5). Here k is in the reciprocal axes of the conventional cell.", "Its band edges weren't searched for again with spin–orbit coupling, so its gap with that may be too wide."]}, "run_times": {"relaxation_and_ground_state": ["The learned potential PET-MAD, first guess at the structure, which DFT may not use (36 atoms): 26 s on 4 vCPUs (AMD EPYC).", "Our DFT code, r²SCAN+rVV10 single point, 2 runs (36 atoms): 8 s (12 k-points) and 21 s (24 k-points, spin-polarised) on 16 vCPUs (AMD EPYC).", "Our DFT code, r²SCAN+rVV10 relaxation, 2 runs (36 atoms): 28 s (80 k-points, 2 steps) and 51 s (24 k-points, 12 steps) on 16 vCPUs (AMD EPYC).", "Our DFT code, r²SCAN+rVV10 single point with band energies, 3 runs (36 atoms, 24 k-points): from 18 s (bands at 24 k-points) to 42 s (bands at 108 k-points) on 16 vCPUs (AMD EPYC), summing to 88 s.", "Our DFT code, r²SCAN+rVV10+SOC single point with band energies (36 atoms, 12 k-points, bands at 14 k-points): 21 s on 16 vCPUs (AMD EPYC).", "Together these used 60 vCPU-minutes."]}}